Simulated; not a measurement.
{"what": "One He atom of 15 eV hits bare W(100), along the normal, as an ion from a plasma would", "aimed_at": "point 26 of an evenly scattered sequence", "series": "Other records change one of the energy, the projectile, the angle, the aim and the surface.", "method": "Born–Oppenheimer dynamics on r²SCAN forces from plane-wave PAW DFT in VASP, at a cutoff of 400 eV, with the PAW files W_sv_GW and He_GW, one k-point off Γ, Gaussian smearing of 0.2 eV and no dipole correction. Our script moved the atoms by velocity Verlet, with a varying time step. The slab was relaxed in r²SCAN, to forces of 0.04 eV/Å, and starts at rest, with no thermal or zero-point motion. The He arrives as a neutral atom with 15 eV far from the surface, and stands for an ion that has been neutralised on its way in. The atoms at the slab's back are on weak springs, with friction and a mass of at least 16 daltons, so that they take up the shock as a deep solid would. Atoms over 3.6 Å to the side of the first contact have a weaker friction, which takes up what would have spread sideways, unless the projectile has touched them or they're off their sites. Spin-polarised states are tried as atoms come loose, but only for H and for those with two or more unpaired electrons when free, and not always for fast ones, which can be taken out from 1 Å beyond a bond's length. If a trial's state is lower, and the atom or group that gains the moment is loose, that gets the difference back as motion, having been pulled back by too high a state. Otherwise the difference is lost. Whatever comes clear of the slab is taken out of the cell, and its energy is corrected for the rest of its way by calculating it and the slab apart. The run ends 60 fs after the last atom had 1 eV or was on its way out, or at a limit of time or steps. It goes on for up to 510 fs after the hardest collision while a halogen, or a projectile heavier than He, is driven in and most of the energy is potential, since it may then rebound. If a bond has changed, an atom other than H is over 2 Å from its place, or the slab has gained or lost an atom, it's then relaxed with its back held, which is a sudden quench.", "surface": "The slab was cut from the bulk crystal, with 7 atomic layers. The lowest 2 are held at the bulk's places. The cell is narrower than the usual one, in which the electrons converged too slowly. That should matter little, since He of this energy hardly moves W. For this impact it was thickened by 1.6 Å of its crystal. The cell is W₆₄, over 80 Å², and 11.1 Å thick. Here only 8 atoms count as its back, and the rest are free. In r²SCAN its top layer relaxed into the c(2×2) zigzag, with its atoms 0.28 Å to either side of their ideal places.", "known_errors": "This is one trajectory, and no yield or mean. The first collision changes smoothly with the aim and the energy, but what leaves and what damage stays can change wholly with a shift of a few tenths of an Å, as a real surface's vibrations would bring. The surface is undamaged, where one under a plasma is soon disordered. The electrons stay in their ground state, so an ion's neutralisation energy and any heating of the electrons are left out. Along the part of its path that lies no more than 1 Å outside the slab, Lindhard and Scharff's formula puts the projectile's loss to them at 0.9 eV (6% of its energy), which is only a rough guide for so slow an atom. The usual cells' sizes and frictions were tested with the learned potential NEP89 and a ZBL repulsion, on 780 impacts of Ar at 25 to 75 eV on 13 surfaces, against cells of about 800 to 1,500 atoms, which for the amorphous ones were wider but no deeper. The projectile's fate was the same in 97%, and the energy that it kept differed by a mean 0.4% of the impact's. Where either cell lost an atom off its top, both lost as many in about 70%. The counts of broken bonds differed by 28% of their mean. In r²SCAN this method passed our check against measured scattering and trapping of noble gases on Pt and W, which doesn't test damage or sputtering. For Xe of 4 to 14 eV on Pt(111), the 89 of 96 trajectories that left at the measured angles lost a mean 47% of their energy, against 53% measured at 800 K (Rettner, Barker and Bethune, Phys. Rev. Lett. 67, 2183 (1991), read off a later replot). Their mean error was 11% of the loss, and 34% of its larger changes, of which 94% had the right sign. That met the mark that we had set beforehand. Of He atoms of 8, 15 and 25 eV on W(100), in a narrower cell of 64 atoms with the c(2×2) reconstruction, 0 of 32, 4 of 32, 9 of 32 weren't reflected, which a thin slab and a short run overstate, against 1%, 6%, 20% measured (van Gorkum and Kornelsen, Radiat. Eff. 52, 25 (1980)). That met the mark that we had set beforehand.", "depths": "Depths count down from the host's top, which is the highest atom of its own elements in the slab at rest, outside any loose molecule, and are negative above that. Bonds are judged by distance.", "first_atoms_near_the_line_of_flight_in_r²SCAN": [{"atom": "W", "depth_Å": 0.0, "off_the_line_by_Å": 1.45, "bonded_to": "9 W", "its_shortest_bond_Å": 2.49, "Bader_charge_e": -0.11}, {"atom": "W", "depth_Å": 0.0, "off_the_line_by_Å": 1.7, "bonded_to": "9 W", "its_shortest_bond_Å": 2.49, "Bader_charge_e": -0.11}, {"atom": "W", "depth_Å": 1.5, "off_the_line_by_Å": 0.85, "bonded_to": "13 W", "its_shortest_bond_Å": 2.49, "Bader_charge_e": 0.07}, {"atom": "W", "depth_Å": 3.1, "off_the_line_by_Å": 1.7, "bonded_to": "14 W", "its_shortest_bond_Å": 2.72, "Bader_charge_e": 0.02}], "outcome_in_r²SCAN": "The He is reflected, and keeps 12.27 eV (81.8% of its energy). Nothing else leaves within 113 fs. No bond is left broken or new.", "the_trajectory_in_r²SCAN": {"fs": 113, "steps": 101, "the_projectile's_greatest_depth_Å": 0.54, "its_closest_approaches_Å": {"W": 1.2}, "what_came_clear": [{"what": "He", "through": "the top", "clear_after_fs": 49, "kinetic_energy_far_away_eV": 12.27, "degrees_from_the_normal": 44, "turned_by_degrees": 136, "cost_of_the_rest_of_its_way_when_taken_out_eV": -0.01}], "greatest_kinetic_energy_of_one_of_the_slab's_atoms_eV": {"W": {"in_the_trajectory": 1.18, "from_a_head-on_collision_of_two_free_atoms": 1.25}}, "where_the_energy_is_at_the_end_eV": {"the_motion_of_all_that_left": 12.27, "the_motion_of_all_that_stayed": 1.19, "potential_energy": 1.41, "taken_up_by_friction": 0.21, "lost_by_the_total's_error": -0.08}, "some_steps": {"columns": ["fs", "the projectile's depth, Å", "its kinetic energy, eV", "its nearest atom, Å", "the slab's kinetic energy, eV", "the potential energy, eV"], "rows": [[0.5, -3.17, 14.94, "W 3.49", 0.0, 0.06], [2.9, -2.52, 14.78, "W 2.91", 0.0, 0.22], [5.4, -1.87, 14.37, "W 2.37", 0.0, 0.63], [7.9, -1.22, 13.39, "W 1.90", 0.0, 1.62], [10.5, -0.58, 10.82, "W 1.57", 0.01, 4.22], [13.5, 0.05, 8.01, "W 1.55", 0.06, 6.97], [17.0, 0.53, 1.25, "W 1.20", 0.36, 13.53], [18.9, 0.49, 3.94, "W 1.33", 0.81, 10.27], [27.5, -0.32, 8.78, "W 1.74", 2.38, 4.0], [33.5, -1.14, 10.96, "W 1.97", 2.33, 1.87], [41.7, -2.51, 12.2, "W 2.53", 1.93, 0.99], [47.0, -3.44, 12.26, "W 3.52", 1.65, 1.19], [89.4, null, null, null, 1.07, 1.65]]}}, "the_hardest_collision": {"about": "The step with the greatest force on the projectile, before anything had left. Its potential energy counts from the slab at rest and the projectile far away, and is a single point in each method on r²SCAN's structures. ", "fs": 17.0, "depth_Å": 0.53, "nearest_atom": "W", "distance_Å": 1.2, "r²SCAN_force_eV_per_Å": 36.8, "the_projectile's_kinetic_energy_eV": 1.25, "potential_energy_eV": {"r²SCAN": 13.53, "r²SCAN+rVV10": 13.47, "PBEsol": 13.01, "RPBE": 14.01}, "the_methods'_spread": "1.00 eV, which is 7% of the impact's energy", "potential_energy_in_tests_eV": {"r²SCAN with a cutoff of 600 eV": 13.43}}, "starting_structure": {"about": "36 atoms at and beneath the first contact, relaxed in r²SCAN. All places are in Cartesian Å, with x and y from the aim, and z from the host's top. The line of flight crosses x = y = 0 at z = 2.00.", "cell": [[0.0, 8.942, 0.0], [-8.942, -4.471, 0.0], [0.0, 0.0, 25.1]], "atoms": ["W 0.54 -1.35 0.00", "W -1.67 0.33 0.00", "W 2.80 0.33 0.00", "W 0.54 3.12 0.00", "W -3.93 -1.34 0.00", "W -1.67 -4.14 0.00", "W 2.81 -4.14 0.00", "W -3.93 3.13 0.00", "W 0.56 0.65 -1.50", "W -1.68 -1.66 -1.50", "W 2.79 -1.66 -1.50", "W -1.68 2.81 -1.50", "W 0.55 -3.82 -1.50", "W 2.80 2.81 -1.50", "W -3.92 0.65 -1.50", "W 5.03 0.65 -1.50", "W 0.56 -1.61 -3.10", "W -1.67 0.60 -3.10", "W 2.80 0.60 -3.10", "W 0.56 2.86 -3.10", "W -1.67 -3.87 -3.10", "W -3.91 -1.61 -3.10", "W 2.80 -3.87 -3.10", "W -3.91 2.86 -3.10", "W 0.56 0.62 -4.66", "W -1.67 -1.62 -4.66", "W 2.80 -1.62 -4.66", "W -1.67 2.85 -4.66", "W 0.56 -3.85 -4.66", "W -3.91 0.62 -4.66", "W 2.80 2.85 -4.66", "W 5.03 0.62 -4.66", "W 0.57 -1.62 -6.27", "W -1.67 0.62 -6.27", "W 2.80 0.62 -6.27", "W 0.57 2.85 -6.27"]}, "run_times": ["r²SCAN relaxation in VASP, 3 runs (64 atoms): 2,251 to 3,655 s each on 32 vCPUs (AMD EPYC).", "single points of a free atom or molecule in VASP, in several spin states (r²SCAN), 2 runs (1 atoms): 33 to 42 s each on 16 vCPUs (AMD EPYC).", "a leg of a r²SCAN trajectory in VASP (65 atoms): 8,587 s on 32 vCPUs (AMD EPYC).", "single points in VASP (r²SCAN, r²SCAN+rVV10, PBEsol, RPBE), 2 runs (64 to 65 atoms): 1,292 to 1,830 s each on 32 vCPUs (AMD EPYC, Intel Xeon).", "single points of a free atom or molecule in VASP, in several spin states (r²SCAN, r²SCAN+rVV10, PBEsol, RPBE) (1 atoms): 79 s on 16 vCPUs (AMD EPYC).", "r²SCAN single point in VASP, with Bader's charges by critic2 (64 atoms): 726 s on 32 vCPUs (Intel Xeon).", "single point in VASP (r²SCAN), 2 runs (64 to 65 atoms): 638 to 1,729 s each on 32 vCPUs (AMD EPYC)."]}